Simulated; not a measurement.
{"formula": "NbP2Se6", "space_group": "P1", "property": "electric field gradients and quadrupole couplings", "method": {"name": "r²SCAN+rVV10", "program": "dft", "known_error": "In our tests on 74 crystals, none a known magnet or with a U, 83 quadrupole couplings lay typically 10% from the measured ones, but small ones can be far off, and in four salts with nearly degenerate d orbitals Fe's Mössbauer splittings were mostly 1.6 to 3 times too large."}, "notes": ["The gradients are for atoms at rest. Vzz is the tensor's principal value of largest size. A coupling is the size of eQVzz/h, for the isotope's tabulated quadrupole moment Q (Stone, IAEA, INDC(NDS)-0833, 2021). A site's number counts its element's sites in the structure's order.", "The gradients are those of the magnetic state, whose order, uneven filling of the orbitals or slight distortion can give a site a gradient or an asymmetry that the structure's symmetry forbids. Where it makes a site's atoms differ, the largest is given. An NQR line leaves out the hyperfine field of that order, which would split it.", "The remaining notes are on the crystal's structure and ground state.", "Without a U, the gap in r²SCAN+rVV10 of a compound with moments on an open d shell can be several times too narrow.", "r²SCAN+rVV10 can choose the wrong magnetic order, or give one to a crystal that really has none."], "caution": "Some of these results are doubtful; see the notes after them.", "structure": {"cell": {"a": 6.322, "b": 6.403, "c": 7.506, "alpha": 65.15, "beta": 65.25, "gamma": 60.44}, "sites": [["Nb", "1a", 0, 0, 0], ["P", "1a", 0.6291, 0.5879, 0.1646], ["P", "1a", 0.7304, 0.6987, 0.8297], ["Se", "1a", 0.0848, 0.3825, 0.7405], ["Se", "1a", 0.2516, 0.8746, 0.2546], ["Se", "1a", 0.4156, 0.7461, 0.7475], ["Se", "1a", 0.6155, 0.2143, 0.2565], ["Se", "1a", 0.796, 0.0425, 0.7402], ["Se", "1a", 0.9247, 0.5764, 0.2484]], "relaxed_in": "r²SCAN+rVV10", "starting_structure": "a calculated one from the Alexandria database"}, "values": {"sites": {"Nb": {"Vzz_1e21_V_per_m2": 8.02, "asymmetry": 0.26, "Vzz_axis": "towards a neighbouring Se", "isotope": "93Nb", "quadrupole_coupling_size_MHz": 62.0, "highest_NQR_line_MHz": 10.3}, "P1": {"Vzz_1e21_V_per_m2": -0.84, "asymmetry": 0.88}, "P2": {"Vzz_1e21_V_per_m2": -0.87, "asymmetry": 0.84}, "Se1": {"Vzz_1e21_V_per_m2": 42.6, "asymmetry": 0.17}, "Se2": {"Vzz_1e21_V_per_m2": 41.3, "asymmetry": 0.31}, "Se3": {"Vzz_1e21_V_per_m2": 45.0, "asymmetry": 0.32}, "Se4": {"Vzz_1e21_V_per_m2": 42.6, "asymmetry": 0.16}, "Se5": {"Vzz_1e21_V_per_m2": 41.4, "asymmetry": 0.32}, "Se6": {"Vzz_1e21_V_per_m2": 44.8, "asymmetry": 0.33}}}, "ground_state": {"method": "r²SCAN+rVV10", "program": "dft", "energy_above_hull_meV_per_atom": 41, "magnetic_order": "ferromagnetic", "kind_of_order_is_decided_in_this_method": false}, "notes_on_the_results": {"notes": ["By Löwdin's projections, Nb's d orbitals hold 3.90 electrons, and dxy + dx²−y² − (dxz + dyz)/2 − dz² is +0.37, with z along the axis of Vzz. These counts move charge from anions to cations, so they compare only between sites with like neighbours, and to about 0.03 electron. A positive imbalance makes Vzz more positive, but uneven p orbitals, which aren't counted, often outweigh it.", "Where the asymmetry is near 1, Vzz's sign and axis say little.", "The remaining notes are on the crystal's structure and ground state.", "The crystal's relaxation began in space group R3 with 9 atoms in the primitive cell, and didn't keep that symmetry.", "The magnetic order is undecided, since an order that lay near or below parallel spins in rougher runs has no final run on this structure."]}, "run_times": {"this_property": ["r²SCAN+rVV10 single point with electric field gradients (36 atoms, 64 k-points, spin-polarised): 9.4 min on 16 vCPUs (AMD EPYC).", "r²SCAN+rVV10 single point (36 atoms, 64 k-points, spin-polarised): 11 min on 16 vCPUs (AMD EPYC).", "Together these used 5.4 vCPU-hours."]}}